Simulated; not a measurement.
{"formula": "TlIO2F2", "space_group": "Pca2_1", "property": "relaxed structure and formation energy", "method": {"name": "r²SCAN", "program": "our DFT code", "known_error": "On oxides and halides in our tests, it missed measured formation enthalpies by 0.07 eV per atom and volumes by 1% on average. Its competing phases and elements may have used any of our builds. Put on one zero, their energies agreed within 0.13 meV per atom in nine of ten, but about one magnetic run in fifty ended in another state."}, "notes": ["A learned potential took the relaxation's first steps, and DFT finished it. No distortion of lower symmetry was looked for, except any that an order of spins or orbitals brings, so the crystal may be unstable against one.", "The values with spin–orbit coupling rest on a further run, with no atom moved. All the others leave it out. In our tests on six compounds, our DFT code and VASP differed by 0.01 eV per atom on average in the coupling's effect on the formation energy.", "The hull is built from a list of measured and predicted phases of these elements, in the same method. Most of those were relaxed by a learned potential and then loosely by DFT, which in a few left the potential's cell as it was.", "Without spin–orbit coupling, which lowers free atoms of Tl, Pb, Bi and Po, the cohesive energy is too high.", "A label such as O1 counts that element's sites, in the structure's order.", "The gap of a halide in r²SCAN is typically 25 to 35% too narrow, by our tests.", "With spin–orbit coupling a gap in r²SCAN is usually too narrow, so it needn't be nearer the real one than the gap without."], "structure": {"cell": {"a": 8.492, "b": 6.184, "c": 8.588}, "sites": [["Tl", "4a", 0.2097, 0.0306, 0], ["I", "4a", 0.0014, 0.4444, 0.2787], ["O", "4a", 0.0429, 0.6319, 0.9745], ["O", "4a", 0.1999, 0.3509, 0.2599], ["F", "4a", 0.0748, 0.8525, 0.7046], ["F", "4a", 0.0741, 0.7375, 0.3492]], "relaxed_in": "r²SCAN", "before_relaxation": {"source": "a guess, made by putting other elements into another crystal's structure, and relaxing or resizing it with learned potentials", "space_group": "Pca2_1", "cell": {"a": 8.521, "b": 6.204, "c": 8.623}, "sites": [["Tl", "4a", 0.2124, 0.0339, 0], ["I", "4a", 0.0086, 0.4395, 0.2841], ["O", "4a", 0.0274, 0.646, 0.9809], ["O", "4a", 0.2097, 0.3543, 0.2569], ["F", "4a", 0.0688, 0.8567, 0.7062], ["F", "4a", 0.0785, 0.735, 0.3556]]}}, "values": {"formation_energy_eV_per_atom": -1.153, "energy_above_hull_meV_per_atom": 0, "cohesive_energy_eV_per_atom": 2.95, "band_gap_eV": 3.94, "gap_is_direct": false, "least_direct_gap_eV": 4.1, "density_g_per_cm3": 5.91, "volume_Å3_per_atom": 18.79, "magnetic_order": "none", "formation_energy_with_spin_orbit_eV_per_atom": -1.109, "band_gap_with_spin_orbit_eV": 3.73, "least_direct_gap_with_spin_orbit_eV": 3.89, "dimensions_of_bonding": 3, "is_polar": true, "nearest_neighbours_Å": {"I–O": 1.79, "I–F": 2.01, "Tl–F": 2.77}, "neighbours": {"Tl": "5 F at 2.77 to 3.09 Å and 3 O (1 at 2.85, 1 at 2.96 and 1 at 2.99 Å) [1 more O at 3.52 Å]", "I": "2 O at 1.79 Å (101° apart) and 2 F at 2.01 and 2.05 Å", "O1": "1 I at 1.79 Å and 1 Tl at 2.85 Å (I–O–Tl 114°)", "O2": "1 I at 1.79 Å and 2 Tl at 2.96 and 2.99 Å", "F1": "1 I at 2.05 Å and 3 Tl (1 at 2.77, 1 at 2.99 and 1 at 3.07 Å)", "F2": "1 I at 2.01 Å and 2 Tl at 2.89 and 3.09 Å"}, "lowest_mixture_of_other_formulas": [{"formula": "Tl(IO3)F2", "space_group": "C2", "share_of_atoms": 0.778, "formation_energy_eV_per_atom": -1.022, "structure_is_by_analogy": true}, {"formula": "TlF2", "space_group": "C2/c", "share_of_atoms": 0.167, "formation_energy_eV_per_atom": -2.018, "structure_is_from": "OQMD"}, {"formula": "I2", "share_of_atoms": 0.056}], "energy_above_that_mixture_meV_per_atom": -22}, "notes_on_the_results": {"notes": ["Through its 3 O and 5 F, Tl shares edges with 4 Tl and 2 I, and corners with 2 Tl and 4 I. Through its 2 O and 2 F, I shares edges with 2 Tl, and corners with 4 Tl.", "The formation energy is relative to hcp Tl, solid I₂, O₂ molecules and F₂ molecules.", "Another structure of this formula, one from OQMD in space group Cmcm, lies 29 meV per atom above the crystal.", "No moments survive from a start with parallel spins.", "The band gap is indirect, from a point near k = (0.39, 0, 0) to the zone-boundary point k = (0, 0.5, 0). The least direct gap lies at the zone-boundary point k = (0, 0.5, 0). Here k is in the reciprocal axes of the conventional cell."]}, "run_times": {"relaxation_and_ground_state": ["The learned potential PET-MAD, first guess at the structure, which DFT may not use (24 atoms): 21 s on 4 vCPUs (AMD EPYC).", "Our DFT code, r²SCAN single point, 2 runs (24 atoms): 16 s (16 k-points) and 47 s (24 k-points, spin-polarised) on 4 vCPUs (Intel Xeon).", "Our DFT code, r²SCAN relaxation, 2 runs (24 atoms): 24 s (90 k-points, 2 steps) and 48 s (24 k-points, 11 steps) on 16 vCPUs (Intel Xeon).", "Our DFT code, r²SCAN single point with band energies, 2 runs (24 atoms, 24 k-points): 19 s (bands at 21 k-points) and 32 s (bands at 58 k-points) on 16 vCPUs (Intel Xeon).", "Our DFT code, r²SCAN single point with band energies (24 atoms, 24 k-points, bands at 7 k-points): 24 s on 4 vCPUs (Intel Xeon).", "Our DFT code, r²SCAN+SOC single point with band energies, 2 runs (24 atoms, 16 k-points): 43 s (bands at 14 k-points) and 67 s (with a search for the band edges over many further k-points) on 16 vCPUs (Intel Xeon).", "Together these used 69 vCPU-minutes."]}}